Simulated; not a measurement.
{"formula": "NbAu4Zn3", "space_group": "P4/mmm", "property": "orbital make-up of the electronic states", "method": {"name": "r²SCAN, with Löwdin's projections of the states", "program": "our DFT code", "known_error": "In our tests on 61 crystals, our DFT code and VASP agreed within 0.05 eV on a centre and 1 point on a share nine times in ten, but another choice of orbitals often changes a share by 10 to 60% of itself, and typically moves a centre by 0.1 eV, or by 0.3 for an early metal's d and 0.7 for a metal's p."}, "notes": ["Our DFT code projects the states on free atoms' orbitals, made orthogonal by Löwdin's method, and our own script averages over energy, so counts and shares are approximate.", "A shell's centre is the mean energy of the middle 80% of its filled states, over all its element's atoms, and its marks are the means around their 10% and 90% points. Its count includes its share of the bonds, so a formally empty shell has one too.", "In our tests against measurement (in arXiv:1505.05245 and arXiv:2007.11150), r²SCAN put the d states of Zn and Cd 1.6 to 3.2 eV too high.", "Energies are from the Fermi level, and states are counted down to −12 eV, or −17 for Nb 4d and Zn 3d. A shell may have gaps between its marks, so its centre is a mean and needn't be a level. Weight in a distant band can pull a mark far out, and the centre too.", "Densities of states are of both spins, and are converged to about 5%, except beside narrow peaks and in dips. Those at the Fermi level are averaged over about 0.1 eV, so beside a steep edge they take in its tail.", "These states are calculated without spin–orbit coupling, which would split Au 5d."], "caution": "Some of these results are doubtful; see the notes after them.", "structure": {"cell": {"a": 2.99, "c": 14.398}, "sites": [["Nb", "1a", 0, 0, 0], ["Au", "2h", 0.5, 0.5, 0.1373], ["Au", "2h", 0.5, 0.5, 0.3789], ["Zn", "1b", 0, 0, 0.5], ["Zn", "2g", 0, 0, 0.2573]], "relaxed_in": "r²SCAN", "starting_structure": "a calculated one from the Alexandria database"}, "values": {"filled_shells": {"Nb 4d": {"electrons_per_atom": 4.4, "centre_eV": -2.23, "lower_mark_eV": -5.9, "upper_mark_eV": -0.4}, "Au 5d": {"electrons_per_atom": 9.7, "centre_eV": -5.16, "lower_mark_eV": -7.0, "upper_mark_eV": -3.6}, "Zn 3d": {"electrons_per_atom": 10.0, "centre_eV": -7.89, "lower_mark_eV": -8.3, "upper_mark_eV": -6.8}}, "states_at_the_fermi_level_per_eV_per_atom": 0.37, "mean_states_per_eV_per_atom_in_ranges_from_the_fermi_level": {"−1.5 to 0 eV": 0.45, "−0.3 to 0 eV": 0.37, "0 to 0.3 eV": 0.37, "0 to 1.5 eV": 0.32}, "shares_at_the_fermi_level_percent": {"Nb 4d": 41, "Au 5d": 12, "the rest": 46}, "states_at_the_fermi_level_per_eV_per_atom_of_its_element": {"Nb 4d": 1.2, "Au 5d": 0.088, "Zn 3d": 0.005}}, "ground_state": {"method": "r²SCAN", "program": "our DFT code", "energy_above_hull_meV_per_atom": 11, "magnetic_order": "none"}, "notes_on_the_results": {"notes": ["Within 1.5 eV of the Fermi level the density of states, per eV and atom and averaged over about 0.1 eV, is highest (0.52) at −1.20 eV. It stays above half of that from −2.28 to +1.23 eV, which reaches beyond those 1.5 eV. Within 1.5 eV of the Fermi level it is lowest (0.26) at +1.25 eV.", "The rest of the states lies in shells that aren't named, such as most elements' outer s, or in no orbital, as between the atoms. At the Fermi level it is so large that the named shells are a poor description. Most metals' empty p shells aren't projected on, so their neighbours' counts and shares take in part of that weight."]}, "run_times": {"this_property": ["Our DFT code, r²SCAN single point with density of states (8 atoms, 432 k-points, 2,420-point k-mesh for the density of states): 16 s on 16 vCPUs (AMD EPYC)."]}}